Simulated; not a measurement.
{"formula": "C16H12ClNO3", "space_group": "P-1", "property": "relaxed structure and formation energy", "method": {"name": "r²SCAN+rVV10", "program": "dft", "known_error": "On molecular and organic crystals with hydrogen in our tests, none with a Hubbard U, it put 14 formation energies 0.1 eV per atom below their measured enthalpies, and made volumes 5% too small, on average. Its competing phases and elements may have used any of our builds. Put on one zero, their energies agreed within 0.13 meV per atom in nine of ten, but about one magnetic run in fifty ended in another state."}, "notes": ["The hull is built from a list of measured and predicted phases of these elements, in the same method. Most of those were relaxed by a learned potential and then loosely by DFT, which in a few left the potential's cell as it was.", "The formation energy leaves out zero-point energy, which matters with so much hydrogen, and in our tests those of compounds rich in N–H bonds lay 0.06 to 0.19 eV per atom below their measured enthalpies.", "The cohesive energy is relative to free atoms, and not to free molecules.", "An organic compound can lie far above the hull and still keep, since its bonds change only over high barriers.", "The groups are judged by their atoms' distances, and leave out bonds to metals.", "A label such as C1 counts that element's sites, in the structure's order.", "The formation energy is relative to graphite, H₂ molecules, O₂ molecules, N₂ molecules and Cl₂ molecules.", "Our list of phases has no other structure of this formula, so none was compared.", "In a crystal of molecules, the gap in r²SCAN+rVV10 was typically 35 to 45% narrower than by G₀W₀ in our tests."], "values": {"formation_energy_eV_per_atom": -0.194, "energy_above_hull_meV_per_atom": 245, "cohesive_energy_eV_per_atom": 5.22, "band_gap_eV": 2.62, "gap_is_direct": false, "least_direct_gap_eV": 2.65, "density_g_per_cm3": 1.54, "volume_Å3_per_atom": 9.83, "magnetic_order": "none", "covalent_groups_of_non_metals_per_formula_unit": {"C16H12ClNO3": 1}, "dimensions_of_bonding": 0, "is_polar": false, "nearest_neighbours_Å": {"H–O": 0.98, "H–N": 1.03, "C–H": 1.08, "C–O": 1.22, "C–C": 1.38, "C–Cl": 1.73}, "neighbours": {"C1, C3, C4, C6, C7, C8, C12 and C13": "1 H at 1.08 Å and 2 C at 1.38 to 1.40 Å (C–C–C 117 to 122°)", "C2": "2 C at 1.39 Å (122° apart) and 1 Cl at 1.73 Å", "C5": "2 C at 1.38 and 1.40 Å and 1 N at 1.40 Å", "C9": "1 O at 1.24 Å, 1 N at 1.34 Å (O–C–N 126°) and 1 C at 1.54 Å", "C10 and C11": "3 C at 1.38 to 1.51 Å", "C14": "1 O at 1.42 Å and 3 C (1 at 1.51, 1 at 1.52 and 1 at 1.54 Å)", "C15": "2 H at 1.09 and 1.10 Å (106° apart) and 2 C at 1.51 and 1.52 Å (C–C–C 117°)", "C16": "1 O at 1.22 Å and 2 C at 1.48 and 1.51 Å", "H1": "1 N at 1.03 Å, facing 1 O at 1.82 Å (N–H···O 169°)", "H2, H3, H4, H5, H6, H7, H8, H9, H10 and H12": "1 C at 1.08 to 1.10 Å", "H11": "1 O at 0.98 Å, facing 1 O at 1.76 Å (O–H···O 166°)", "O1 and O2": "1 C at 1.22 to 1.24 Å", "O3": "1 H at 0.98 Å and 1 C at 1.42 Å", "N": "1 H at 1.03 Å and 2 C at 1.34 and 1.40 Å (C–N–C 111°)", "Cl": "1 C at 1.73 Å"}, "lowest_mixture_of_other_formulas": [{"formula": "C", "share_of_atoms": 0.47}, {"formula": "H2O", "space_group": "R-3", "share_of_atoms": 0.273, "formation_energy_eV_per_atom": -1.067, "structure_is_from": "the Materials Project"}, {"formula": "NH4Cl", "space_group": "P-43m", "share_of_atoms": 0.182, "formation_energy_eV_per_atom": -0.706, "structure_is_from": "the Materials Project"}, {"formula": "CH4", "space_group": "I-43m", "share_of_atoms": 0.076, "formation_energy_eV_per_atom": -0.258, "structure_is_from": "the Materials Project"}], "energy_above_that_mixture_meV_per_atom": 245}, "structure": {"cell": {"a": 6.936, "b": 7.586, "c": 12.878, "alpha": 99.2, "beta": 101.5, "gamma": 96.15}, "sites": [["C", "2i", 0.0162, 0.1083, 0.3248], ["C", "2i", 0.0396, 0.7775, 0.0272], ["C", "2i", 0.0714, 0.9576, 0.3665], ["C", "2i", 0.0705, 0.6855, 0.9311], ["C", "2i", 0.0793, 0.1635, 0.6186], ["C", "2i", 0.0913, 0.411, 0.1449], ["C", "2i", 0.1488, 0.2261, 0.9503], ["C", "2i", 0.1811, 0.8627, 0.6984], ["C", "2i", 0.2396, 0.4012, 0.5689], ["C", "2i", 0.2783, 0.1366, 0.6405], ["C", "2i", 0.2838, 0.414, 0.1264], ["C", "2i", 0.3096, 0.3216, 0.028], ["C", "2i", 0.3302, 0.9848, 0.6791], ["C", "2i", 0.3995, 0.2838, 0.6054], ["C", "2i", 0.4202, 0.6097, 0.3126], ["C", "2i", 0.4592, 0.5092, 0.2098], ["H", "2i", 0.0683, 0.6375, 0.4584], ["H", "2i", 0.0639, 0.4842, 0.2188], ["H", "2i", 0.1313, 0.2052, 0.3116], ["H", "2i", 0.1683, 0.1555, 0.8739], ["H", "2i", 0.2184, 0.6862, 0.9159], ["H", "2i", 0.2264, 0.9417, 0.3907], ["H", "2i", 0.2194, 0.7432, 0.7291], ["H", "2i", 0.3127, 0.7017, 0.2938], ["H", "2i", 0.3488, 0.5113, 0.3522], ["H", "2i", 0.4578, 0.3256, 0.0126], ["H", "2i", 0.4598, 0.6946, 0.5104], ["H", "2i", 0.4828, 0.9578, 0.6916], ["O", "2i", 0.2696, 0.5379, 0.5302], ["O", "2i", 0.3707, 0.4971, 0.8019], ["O", "2i", 0.4622, 0.208, 0.5114], ["N", "2i", 0.0619, 0.3224, 0.5769], ["Cl", "2i", 0.2458, 0.8964, 0.1209]], "relaxed_in": "r²SCAN+rVV10", "before_relaxation": {"source": "a measured one from the Crystallography Open Database", "space_group": "P-1", "cell": {"a": 6.987, "b": 7.689, "c": 12.907, "alpha": 99.3, "beta": 101.82, "gamma": 96.33}, "sites": [["C", "2i", 0.0086, 0.096, 0.3242], ["C", "2i", 0.037, 0.7728, 0.0243], ["C", "2i", 0.0648, 0.9505, 0.3664], ["C", "2i", 0.0668, 0.6823, 0.93], ["C", "2i", 0.0821, 0.1679, 0.6175], ["C", "2i", 0.0947, 0.4107, 0.1464], ["C", "2i", 0.1496, 0.2277, 0.9552], ["C", "2i", 0.1862, 0.8766, 0.6982], ["C", "2i", 0.2389, 0.4025, 0.5674], ["C", "2i", 0.2787, 0.1435, 0.6392], ["C", "2i", 0.2843, 0.4114, 0.1297], ["C", "2i", 0.3091, 0.3202, 0.0329], ["C", "2i", 0.3314, 0.9961, 0.6784], ["C", "2i", 0.3969, 0.2882, 0.6039], ["C", "2i", 0.4232, 0.6064, 0.3149], ["C", "2i", 0.4601, 0.5059, 0.2128], ["H", "2i", 0.0486, 0.6348, 0.4429], ["H", "2i", 0.0757, 0.4755, 0.2118], ["H", "2i", 0.1066, 0.1792, 0.3102], ["H", "2i", 0.1673, 0.1654, 0.8888], ["H", "2i", 0.1962, 0.6835, 0.9175], ["H", "2i", 0.1994, 0.9335, 0.3835], ["H", "2i", 0.2208, 0.7754, 0.7272], ["H", "2i", 0.3295, 0.6897, 0.2953], ["H", "2i", 0.3574, 0.5201, 0.3504], ["H", "2i", 0.4383, 0.3216, 0.0199], ["H", "2i", 0.4502, 0.7085, 0.498], ["H", "2i", 0.4654, 0.9764, 0.6918], ["O", "2i", 0.2681, 0.537, 0.5297], ["O", "2i", 0.3728, 0.5017, 0.7984], ["O", "2i", 0.4575, 0.2122, 0.5102], ["N", "2i", 0.0637, 0.3242, 0.5756], ["Cl", "2i", 0.2412, 0.8884, 0.1192]]}}, "measured": ["Measured at 120 K: a = 6.987 Å, b = 7.689 Å, c = 12.907 Å, α = 99.30°, β = 101.82° and γ = 96.33° (Becerra et al., Acta Crystallographica C, 2010; COD 2017532). The relaxed volume is 2.1% smaller. In the measured cell, the relaxed fractional coordinates put every atom but H within 0.11 Å of its measured place, and every H within 0.26 Å. A measured place of H is often rough, above all where it was found with X-rays, which hardly see H and put it too near the atom that it is bonded to."], "notes_on_the_results": {"notes": ["DFT reaches this structure both by itself and after a learned potential has taken the relaxation's first steps. No distortion of lower symmetry was looked for, except any that an order of spins or orbitals brings, so the crystal may be unstable against one.", "The strongest bonds, judged by their lengths, form separate C₁₆H₁₂O₃NCl groups, and the shortest contact between those is H–O at 1.76 Å. Between atoms other than H it is O–O at 2.72 Å.", "No moments survive from a start with parallel spins.", "The band gap is indirect, from the zone-boundary point k = (0, 0.5, 0) to a point near k = (0.24, −0.33, 0.22). The least direct gap lies at a point near k = (0.27, −0.44, 0.09). Here k is in the reciprocal axes of the conventional cell."]}, "run_times": {"relaxation_and_ground_state": ["The learned potential PET-MAD, first guess at the structure, which DFT may not use (66 atoms): 29 s on 4 vCPUs (Intel Xeon).", "r²SCAN+rVV10 single point, 2 runs (66 atoms, 18 k-points, spin-polarised): 24 to 25 s each on 16 vCPUs (Intel Xeon).", "r²SCAN+rVV10 relaxation, 4 runs (66 atoms): from 14 s (18 k-points, 2 steps) to 27 s (18 k-points, 14 steps) on 16 vCPUs, summing to 81 s.", "r²SCAN+rVV10 single point with band energies, 3 runs (66 atoms, 18 k-points): from 11 s (bands at 15 k-points) to 34 s (bands at 52 k-points) on 16 vCPUs, summing to 67 s.", "Together these used 54 vCPU-minutes."]}}